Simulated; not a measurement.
{"formula": "Ca2Ti7O16", "space_group": "R-3", "property": "Seebeck coefficient against doping and temperature", "of": {"carriers": "electrons"}, "method": {"name": "Boltzmann equation at a constant relaxation time, on r²SCAN's bands with spin–orbit coupling", "program": "The DFT code and BoltzTraP2 26.3.1", "known_error": "In our only tests with gaps over 1 eV in r²SCAN, on three oxides and TiCoSb, whose gaps reach 2.2 eV, it fell short of all 14 measured coefficients, typically by a third. Our checks add no k-points between the lines that a note describes, so a value can occasionally be off by several times what they show, above all where many bands cross near an edge, as in a supercell."}, "notes": ["Each mass is that of one parabolic band with as many electrons and the same conductivity or Seebeck coefficient.", "The values without an axis are for grains of all orientations side by side.", "While one sign of carrier conducts, the coefficient depends on how the relaxation time changes with energy, and not on its length. The second set of values has scattering in proportion to the density of states, which in doped crystals missed measurements by more, nearly always falling short, and sometimes had the wrong sign.", "Doping only moves the Fermi level in the static crystal's bands, which is crude at 10²¹ per cm³. Phonon drag and polarons are left out, and whether the crystal can be so doped or so heated isn't calculated.", "The remaining notes are on the crystal's structure and ground state.", "The gap in r²SCAN is typically 20 to 30% too narrow, by our tests."], "caution": "Some of these results are doubtful; see the notes after them.", "values": {"net_doping_per_cm3": [1e+18, 1e+19, 1e+20, 1e+21], "seebeck_coefficient_microvolt_per_K": {"300 K": [-810, -611, -413, -218], "600 K": [-863, -664, -466, -267], "900 K": [-886, -688, -489, -290]}, "seebeck_coefficient_with_scattering_by_density_of_states_microvolt_per_K": {"300 K": [-799, -601, -403, -213], "600 K": [-866, -668, -470, -272], "900 K": [-890, -692, -493, -294]}, "seebeck_coefficient_by_axis_microvolt_per_K": {"a": {"300 K": [-800, -602, -404, -210], "600 K": [-859, -661, -462, -264], "900 K": [-886, -687, -489, -290]}, "c": {"300 K": [-816, -618, -420, -223], "600 K": [-865, -666, -468, -269], "900 K": [-886, -688, -490, -290]}}, "conductivity_over_relaxation_time_1e18_per_ohm_m_s": {"300 K": [0.0042, 0.042, 0.42, 4.0], "600 K": [0.0035, 0.035, 0.35, 3.4], "900 K": [0.003, 0.03, 0.3, 3.0]}, "conductivity_over_relaxation_time_by_axis_1e18_per_ohm_m_s": {"a": {"300 K": [0.0026, 0.026, 0.26, 2.4], "600 K": [0.002, 0.02, 0.2, 2.0], "900 K": [0.0018, 0.018, 0.18, 1.7]}, "c": {"300 K": [0.0075, 0.075, 0.75, 7.3], "600 K": [0.0064, 0.064, 0.64, 6.3], "900 K": [0.0056, 0.056, 0.56, 5.5]}}, "fermi_level_above_the_conduction_band_bottom_eV": {"300 K": [-0.19, -0.13, -0.07, 0.0], "600 K": [-0.42, -0.3, -0.18, -0.06], "900 K": [-0.67, -0.49, -0.31, -0.13]}, "conductivity_mass_in_electron_masses": {"300 K": [6.7, 6.7, 6.7, 7.0], "600 K": [8.0, 8.0, 8.0, 8.2], "900 K": [9.3, 9.3, 9.3, 9.4]}, "seebeck_mass_in_electron_masses": {"300 K": [12, 12, 12, 11], "600 K": [8.7, 8.7, 8.7, 8.4], "900 K": [7.0, 7.0, 6.9, 6.7]}, "highest_power_factor_over_relaxation_time_1e10_W_per_m_K2_s": {"300 K": 19, "600 K": 24, "900 K": 25}, "doping_at_that_power_factor_per_cm3": {"300 K": 1e+21, "600 K": 1e+21, "900 K": 1e+21}, "seebeck_coefficient_at_that_power_factor_microvolt_per_K": {"300 K": -218, "600 K": -267, "900 K": -290}, "gap_of_these_bands_eV": 2.95}, "structure": {"cell": {"a": 6.033, "c": 24.752}, "sites": [["Ca", "6c", 0, 0, 0.3327], ["Ti", "3a", 0, 0, 0], ["Ti", "18f", 0.0006, 0.3767, 0.1157], ["O", "6c", 0, 0, 0.2341], ["O", "6c", 0, 0, 0.428], ["O", "18f", 0.0087, 0.7285, 0.9573], ["O", "18f", 0.0186, 0.7327, 0.1367]], "relaxed_in": "r²SCAN", "starting_structure": "a guess, made by putting other elements into another crystal's structure, and relaxing or resizing it with learned potentials"}, "ground_state": {"method": "r²SCAN", "program": "dft", "energy_above_hull_meV_per_atom": 43, "magnetic_order": "none"}, "notes_on_the_results": {"notes": ["The electrons are so heavy that they may hop rather than move in bands, which the calculation assumes.", "The bands have a gap of 2.95 eV, against a gap of 2.95 eV without spin–orbit coupling.", "Within 0.3 eV of their bottom, the conduction bands have minima at the zone-boundary point k = (0, 0.5, 1) (3 valleys), at a point near k = (0.1, 0.25, 1.47) (6 valleys, 0.05 eV higher) and at a point near k = (0.22, 0.11, 1.28) (6 valleys, 0.14 eV higher). Here k is in the reciprocal axes of the conventional cell. Valleys with a barrier of under 15 meV between them count as one. Where two bands cross, the interpolation can make the crossing look like a valley.", "The sums count the calculated bands' states within 1.2 eV of the band edges, with BoltzTraP2's limit on the Fermi function's argument (fd._FD_XMAX) set to 60. For the second set, our script finds the mean squared velocity at each energy in bins of 0.005 meV, on up to eight randomly shifted k-meshes.", "BoltzTraP2 interpolated the bands from 425 k-points that symmetry leaves distinct, and misses further points near the edges by about 1 meV. The crystal's lattice planes lie up to 8.3 Å apart, so each k-point near a band edge was put on a line of 16 across the zone, at right angles to those planes. As a check, the sums were repeated with lines of half as many, and with a Fourier series that is smoother from one line to the next, each time with other random shifts. That changes the given tables of Seebeck coefficients and conductivities by 3% or less, with a coefficient's size taken as at least 86 μV/K and at most 500.", "The highest power factor is sought among the dopings of 10¹⁷ to 10²¹ per cm³ that give the coefficient the carriers' own sign, and leave the Fermi level within 0.5 eV of the gap. At 300, 600 and 900 K it is still rising at one of those limits."]}, "run_times": {"this_property": ["r²SCAN+SOC single point with band energies, 2 runs (25 atoms, 49 k-points): 24 s (bands at 35 k-points) and 63 s (bands at 107 k-points) on 16 vCPUs (AMD EPYC).", "r²SCAN+SOC single point with band energies, 2 runs (25 atoms, 49 k-points): 4.4 min (bands at 165 k-points) and 13 min (bands at 164 k-points) on 16 vCPUs (Intel Xeon).", "BoltzTraP2, band interpolation and Boltzmann transport, 3 runs (25 atoms, 26 bands): from 29 s (425 irreducible k-points) to 32 s (213 irreducible k-points) on 4 vCPUs (AMD EPYC), summing to 91 s.", "BoltzTraP2, band interpolation and search for valleys (25 atoms, 26 bands, 102 irreducible k-points): 2 s on 4 vCPUs (Intel Xeon).", "Together these used 5.2 vCPU-hours."]}}